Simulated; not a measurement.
{"formula": "Co2AlSi2", "space_group": "P-3m1", "property": "surface energy and work function", "of": {"face": "(0 0 0 1)", "termination": "Si, with Co at 0.85 Å beneath it as cut"}, "method": {"name": "r²SCAN on a slab", "program": "dft", "known_error": "In our r²SCAN tests, work functions were 0.2 eV too low on average and up to 0.7 (37 faces of 16 crystals), and five elements' mean surface energies within 21% of measurement; compounds' are untested."}, "notes": ["The slab has no spin, so any moment that Co would take up at the face is left out.", "The surface stress is rough: in our test on one face of a metal, it went from 0.8 to 1.9 N/m with the mesh and the thickness.", "The cut breaks 22.9 Si–Si (2.64 Å) and 15.2 Co–Si (2.25 Å) bonds per nm², for the two new faces together.", "The slab is bare and stoichiometric. A learned potential (PET-OMat) chose its cut and starting positions, from which r²SCAN relaxed it. A reconstruction may have been missed, and no other thickness was tried.", "The remaining notes are on the crystal's structure and ground state.", "A real form can lie above another if it is made at high pressure or temperature. DFT can also misrank two forms, as r²SCAN puts rutile above anatase, and hcp Co above bcc.", "r²SCAN puts the magnetic metals Cr, Fe and Co too low in energy beside many of their compounds, so one that has been made can seem unstable, most of all where that element is among its competing phases."], "values": {"surface_energy_J_per_m2": 1.78, "work_function_eV": 5.07, "tensile_surface_stress_averaged_over_directions_N_per_m": 2.2, "outer_atoms_move_out_from_slab_middle_A": {"Si": -0.07}}, "structure": {"cell": {"a": 3.894, "c": 4.583}, "sites": [["Co", "2d", "1/3", "2/3", 0.1618], ["Al", "1a", 0, 0, 0], ["Si", "2d", "1/3", "2/3", 0.6519]], "relaxed_in": "r²SCAN", "starting_structure": "a calculated one from the Materials Project", "slab": {"atoms": 15, "thickness_A": 13.7, "surface_cell": {"a": 3.89, "b": 3.89, "gamma": 120.0}}}, "ground_state": {"method": "r²SCAN", "program": "dft", "energy_above_hull_meV_per_atom": 31, "magnetic_order": "none"}, "notes_on_the_results": {"notes": ["The remaining notes are on the crystal's structure and ground state.", "The crystal lies 31 meV per atom above another structure of this formula, one from our own calculations in space group P3m1."]}, "run_times": {"this_property": ["The learned potential PET-OMat, first guess at the structure, which DFT may not use (5 atoms): 10 s on 4 vCPUs (Intel Xeon).", "The learned potential PET-OMat, screening and relaxations of candidate slabs, 4 runs (at most 112 atoms): from 14 s (1 face) to 2.1 min (13 faces) on 16 vCPUs, summing to 3.2 min.", "r²SCAN relaxation in a fixed cell, 4 runs (cell with vacuum): from 8 s (15 atoms, 100 k-points, 4 steps) to 4.0 min (50 atoms, 40 k-points, 5 steps) on 16 vCPUs (AMD EPYC), summing to 6.8 min.", "r²SCAN single point, 4 runs: from 22 s (5 atoms, 2,940 k-points) to 2.2 min (5 atoms, 3,360 k-points) on 4 vCPUs, summing to 5.1 min.", "r²SCAN single point, 4 runs: from 31 s (10 atoms, 1,680 k-points) to 66 s (25 atoms, 168 k-points, cell with vacuum) on 16 vCPUs, summing to 3.4 min.", "Together these used 3.9 vCPU-hours.", "These runs were for 4 cuts of its faces together."]}}